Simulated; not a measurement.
{"formula": "GdZnIn", "space_group": "P6_3/mmc", "property": "Mössbauer parameters", "of": {"nucleus": "155Gd"}, "method": {"name": "r²SCAN", "program": "dft", "known_error": "In our tests its isomer shifts missed 17 measured ones by 0.02 mm/s on average, of a range of 0.7."}, "notes": ["The parameters are for atoms at rest. Velocities are for the γ ray of 86.5 keV. The coupling is eQVzz, for the ground level's tabulated quadrupole moment Q of +1270 mb (Stone, IAEA, INDC(NDS)-0833, 2021).", "The isomer shift is against a source in SmPd₃, from the density at the nucleus by a straight line that is fitted to the measured shifts of 17 sites. Thirteen of those sites are in closely related silicides, and none is in an oxide. In our tests on three metals, Vzz was 0.4 to 1.6 times the measured one.", "Spin–orbit coupling is left out, which can move the gradients at and beside Gd and In. In our tests it moved some heavy elements' by next to nothing, and Bi's in Bi₂Se₃ by over half.", "The gradients are those of the magnetic state, whose order, uneven filling of the orbitals or slight distortion can give a site a gradient or an asymmetry that the structure's symmetry forbids.", "The remaining notes are on the crystal's structure and ground state.", "A real form can lie above another if it is made at high pressure or temperature. DFT can also misrank two forms, as r²SCAN puts rutile above anatase, and hcp Co above bcc.", "r²SCAN can choose the wrong magnetic order in a metal."], "structure": {"cell": {"a": 4.678, "c": 7.257}, "sites": [["Gd", "2a", 0, 0, 0], ["Zn", "2c", "1/3", "2/3", 0.25], ["In", "2d", "1/3", "2/3", 0.75]], "relaxed_in": "r²SCAN", "starting_structure": "a calculated one from the Materials Project"}, "values": {"sites": {"Gd": {"isomer_shift_mm_per_s": 0.51, "quadrupole_coupling_mm_per_s": -2.94, "Vzz_1e21_V_per_m2": -6.68, "asymmetry": 0, "Vzz_axis": "along c (towards a neighbouring Gd)"}}}, "ground_state": {"method": "r²SCAN", "program": "dft", "energy_above_hull_meV_per_atom": 30, "magnetic_order": "ferromagnetic"}, "notes_on_the_results": {"notes": ["No hyperfine field is given, since in our tests at Eu and Gd its contact part was 3 to 8 times the whole measured field.", "The remaining notes are on the crystal's structure and ground state.", "The crystal lies 30 meV per atom above another structure of this formula, one from OQMD in space group P6_3mc."]}, "run_times": {"this_property": ["r²SCAN single point with electric field gradients, 2 runs (6 atoms, spin-polarised): 21 s (1,764 k-points) and 35 s (3,600 k-points) on 16 vCPUs (AMD EPYC)."]}}